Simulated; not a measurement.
{"subject": "A step of wet etching: the Ge–H bond of GeH(SiH₃)(OH)–H, attacked in water by water, with 3 further water molecules", "context": "The cluster is a free molecule that stands for one site of SiGe, with no lattice to hold it. The etchant is met in rinses and every aqueous bath. Clusters and etchants are crossed systematically, so this needn't be a workable etch, and one step's rate isn't a film's etch rate.", "cluster_smiles": "[OH][GeH:1]([SiH3])[H:2]", "etchant_smiles": "[OH2:3]", "numbered_atoms": "1 is the centre, 2 leaves it, and 3 or an atom like it attacks. Protons on N, O, S and halogens are free to move, so the names are of the starting forms.", "total_charge": 0, "method": {"search": "A learned potential (OrbMol-v2), with a correction for the solvent that we fitted to DFT, searched at random for the complexes, intermediates and saddles, with protons passing directly or by way of the other molecules. It kept only paths on which the named etchant breaks the named bond, though a water may bind the centre too, and which leave the cluster's other bonds whole. So an attack by another of the molecules, on another bond or on a capping group may be faster. Most of that search ran on a quicker network that we taught to copy the potential, which then refined the lowest. All structures are closed shells, so no path by way of radicals, or of the solid's own electrons and holes, was searched.", "structures_and_vibrations": "B3LYP-D4 in PySCF, in a C-PCM continuum of water with SMD's radii (but at least 2 Å for metals), then converged the lowest candidates, followed each saddle downhill to both its ends by relaxations in short steps, and gave the vibrations, by differences of its forces. Its basis is def2-SVP on H to F, and def2-TZVP on heavier atoms without the main groups' f functions, with diffuse functions on N, chalcogens and halogens. Every structure, vibration and energy here is from DFT or beyond. ", "energies": "Final energies are single points by PySCF, in the def2-TZVPD basis with density fitting, in SMD's continuum of water at 25 °C, with SMD18's radii for Br and I and at least 2 Å for each metal. Elements past Kr have def2's scalar-relativistic core potentials, and there is no other relativity, no spin–orbit coupling and no counterpoise correction. The second continuum is C-PCM, with 1.2 times the van der Waals radii (1.32 Å for H, and at least 2.4 Å for metals) and no surface tensions. The values in a vacuum are on the same structures. There most ions with two or more negative charges don't bind their last electrons, which only the basis holds in. CCSD(T) is a composite estimate of its basis limit in a vacuum, with ωB97M-V's solvation energy added: Hartree–Fock in quadruple zeta, MP2's correlation extrapolated from triple and quadruple zeta (both by PySCF), and Psi4's DLPNO-CCSD(T) less its local MP2 in triple zeta, with its normal cut-offs, but for a tight one on pairs and looser ones on triples. The bases are jun-cc-pV(n+d)Z for H, B to F and Al to Cl, cc-pwCVnZ for the d block, and aug-cc-pwCVnZ less its highest diffuse shell for the heavier p block, with core potentials from Cu on. The d block's outer cores and the heavier p block's d shells are correlated, and other cores are frozen. On 14 small reactions of ours, the local approximation was 0.014 eV (0.6% of their mean size) from canonical CCSD(T) on average, and at most 0.04 eV (3%), and bound every complex a little too weakly.", "charges_and_bond_orders": "Charges, Wiberg's bond orders (both in intrinsic atomic orbitals) and frontier levels are ωB97M-V's in SMD. Atoms are numbered by their lines in that point's own structure, and angles are in degrees.", "free_energies": "A free energy adds to each method's energy the zero-point and thermal terms of a rigid rotor and harmonic oscillator, with Grimme's free-rotor entropy for soft modes, at 1 mol/L. Each state is the lowest arrangement that was found for it, with no symmetry number or entropy of conformers, so values are for one bond. Changes of conformer and of hydrogen bonds, the moves of protons away from an intermediate's centre or within the reactants' and products' complexes, and a metal's uptake of water are all taken to be fast.", "barriers_and_rates": "The barrier is the largest rise in free energy along the path, from the separate reactants, their complex, or any intermediate that is reached before that rise's top. B3LYP-D4, with estimated thermal terms, judges which minima off the path are so reached. But where such a minimum seemed deep enough to raise the barrier, and its way in lay within about 30 kJ/mol of that top, ωB97M-V at 25 °C settles it for all methods. Every method's barrier is along the path that is lowest by ωB97M-V, which needn't be its own lowest. Rates are Eyring's, with no tunnelling or recrossing. The continuum is that of pure water at 25 °C at every temperature, which is a rough stand-in for a hot or concentrated bath, and its own entropy is counted in the energy. Bringing molecules together costs a gas's entropy here, so a barrier from the separate reactants probably grows too fast with temperature, by roughly 15 kJ/mol in 100 K, and these rates give no reliable activation energy."}, "known_errors": "These calculations missed their check against measurements, in every method. On 31 measured rates of molecules in water, ωB97M-V's barriers are 13 kJ/mol (17%) off on average, which is over a hundredfold in rate. It orders 49 of 53 clearly different pairs of molecules' rates rightly, but its differences are about as far off as the measured ones are large. Against 19 etch rates of Si, Ge and their compounds, each taken as one site's barrier, it's 27 kJ/mol (30%) off, and orders only 16 of 21 clear pairs rightly, so it doesn't predict selectivities. Its 22 activation energies are 30 kJ/mol (51%) too low on average. No molecule tested an oxidation, fluoride's attack on Si, or any bond of Si or Ge but Si–O, and nothing tested HfO₂, ZrO₂, a low-k film or any III–V compound but AlN. For bonds of Ge, ωB97M-V rightly makes SiGe slower than Si in TMAH, but with a barrier 40 kJ/mol (46%) too high. That of Ge in H₂O₂ is 57 (83%) too high, which wrongly makes it slower than Si there, though it really etches far faster. In our own tests, three new searches in place of the one, with an earlier and less thorough way of following them up, moved 102 barriers by 4 kJ/mol (6%) on average, 13 of them by over 10, and by at most 26. Converging and vibrating the structures again in a triple-zeta basis on every atom moved 21 smaller cases' barriers by 1.2 kJ/mol (1.4%) on average, and by at most 4. The forces leave out the grid's response. Adding it, on a finer grid, moved 34 structures' free energies by 0.3 kJ/mol on average (0.4% of a typical barrier), and by at most 3.", "separate_reactants": {"about": "The zero of every level is the cluster alone at 1 mol/L, and the etchant together with its waters at 13.8 mol/L, which is pure water's 55.3 shared among such clusters, each in the continuum.", "cluster": {"centre": "Ge2", "centre's_charge": 0.67, "centre's_neighbours": [{"atoms": "Ge2–H5", "group": "H, which leaves", "length_ang": 1.544, "bond_order": 0.93, "charge": -0.11}, {"atoms": "Ge2–O1", "group": "OH", "length_ang": 1.836, "bond_order": 0.74, "charge": -0.9, "hydrogen_bonds_accepted": 0, "angle_from_the_leaving_atom": 107}, {"atoms": "Ge2–Si3", "group": "SiH₃", "length_ang": 2.39, "bond_order": 0.98, "charge": 0.43, "angle_from_the_leaving_atom": 114}, {"atoms": "Ge2–H6", "group": "H", "length_ang": 1.544, "bond_order": 0.93, "charge": -0.11, "angle_from_the_leaving_atom": 109}], "highest_filled_eV": -10.157, "lowest_empty_eV": 1.017}, "etchant_with_its_waters": {"molecules": "4 H₂O", "highest_filled_eV": -11.552}}, "mechanism": "direct: no adduct of the new group was found to lie on the path", "lowest_path_found": [{"point": "the reactants' complex", "molecules": "GeSiH₆O + 4 H₂O", "free_energy_at_25_C_kJ_per_mol": {"ωB97M-V": 17.7, "PBE0-D3(BJ)": 12.2, "r²SCAN-D4": 12.8, "LC-ωPBE-D3(BJ)": 16.6, "CCSD(T)": 19.1, "ωB97M-V in C-PCM": 16.8}, "energy_without_thermal_terms_by_ωB97M-V_kJ_per_mol": -28.3, "centre": "Ge2", "centre's_charge": 0.66, "centre's_neighbours": [{"atoms": "Ge2–H4", "group": "H, which leaves", "length_ang": 1.544, "bond_order": 0.94, "charge": -0.1}, {"atoms": "Ge2–O1", "group": "OH", "length_ang": 1.834, "bond_order": 0.73, "charge": -0.86, "hydrogen_bonds_accepted": 1, "angle_from_the_leaving_atom": 107}, {"atoms": "Ge2–Si3", "group": "SiH₃", "length_ang": 2.397, "bond_order": 0.97, "charge": 0.4, "angle_from_the_leaving_atom": 113}, {"atoms": "Ge2–H10", "group": "H", "length_ang": 1.539, "bond_order": 0.95, "charge": -0.09, "angle_from_the_leaving_atom": 110}]}, {"point": "saddle 1", "what": "Between the two ends of its descents, Ge2–O5 forms, Ge2–H4 breaks, H16 moves from O6 to H4, H17 moves from O7 to O6 and H20 moves from O5 to O7.", "unstable_mode_per_cm": "740i", "that_mode_mostly_changes": ["H4–H16", "O6–H16"], "free_energy_at_25_C_kJ_per_mol": {"ωB97M-V": 161.7, "PBE0-D3(BJ)": 148.3, "r²SCAN-D4": 134.6, "LC-ωPBE-D3(BJ)": 162.6, "CCSD(T)": 181.5, "ωB97M-V in C-PCM": 170.7}, "energy_without_thermal_terms_by_ωB97M-V_kJ_per_mol": 127.4, "centre": "Ge2", "centre's_charge": 0.84, "centre's_neighbours": [{"atoms": "Ge2–H4", "group": "H, which leaves", "length_ang": 1.807, "bond_order": 0.47, "charge": -0.29}, {"atoms": "Ge2–O1", "group": "OH", "length_ang": 1.966, "bond_order": 0.51, "charge": -0.91, "hydrogen_bonds_accepted": 1, "angle_from_the_leaving_atom": 174}, {"atoms": "Ge2–Si3", "group": "SiH₃", "length_ang": 2.393, "bond_order": 0.94, "charge": 0.4, "angle_from_the_leaving_atom": 89}, {"atoms": "Ge2–O5", "group": "OH", "length_ang": 1.866, "bond_order": 0.65, "charge": -0.84, "hydrogen_bonds_accepted": 1, "angle_from_the_leaving_atom": 84}, {"atoms": "Ge2–H10", "group": "H", "length_ang": 1.544, "bond_order": 0.89, "charge": -0.12, "angle_from_the_leaving_atom": 88}], "other_changing_bonds": [{"atoms": "H4–H16", "length_ang": 1.123, "bond_order": 0.28}, {"atoms": "O6–H16", "length_ang": 1.124, "bond_order": 0.52}, {"atoms": "O6–H17", "length_ang": 1.047, "bond_order": 0.62}, {"atoms": "O7–H17", "length_ang": 1.483, "bond_order": 0.22}]}, {"point": "the products' complex", "molecules": "GeSiH₆O₂ + H₂ + 3 H₂O", "free_energy_at_25_C_kJ_per_mol": {"ωB97M-V": -3.0, "PBE0-D3(BJ)": 0.8, "r²SCAN-D4": -9.2, "LC-ωPBE-D3(BJ)": -1.2, "CCSD(T)": 0.0, "ωB97M-V in C-PCM": -5.4}, "energy_without_thermal_terms_by_ωB97M-V_kJ_per_mol": -22.1, "centre": "Ge2", "centre's_charge": 1.01, "centre's_neighbours": [{"atoms": "Ge2–H4", "group": "H₂, which leaves", "length_ang": 4.602, "bond_order": 0, "charge": 0.0}, {"atoms": "Ge2–O1", "group": "OH", "length_ang": 1.804, "bond_order": 0.79, "charge": -0.91, "hydrogen_bonds_accepted": 0}, {"atoms": "Ge2–Si3", "group": "SiH₃", "length_ang": 2.396, "bond_order": 0.95, "charge": 0.41}, {"atoms": "Ge2–O8", "group": "OH", "length_ang": 1.834, "bond_order": 0.71, "charge": -0.85, "hydrogen_bonds_accepted": 1}, {"atoms": "Ge2–H10", "group": "H", "length_ang": 1.537, "bond_order": 0.92, "charge": -0.1}]}], "barrier": {"at_25_C_kJ_per_mol": {"ωB97M-V": 161.7, "PBE0-D3(BJ)": 148.3, "r²SCAN-D4": 134.6, "LC-ωPBE-D3(BJ)": 162.6, "CCSD(T)": 181.5, "ωB97M-V in C-PCM": 170.7}, "range_over_the_methods_kJ_per_mol": 46.9, "that_range_as_percent_of_ωB97M-V's_barrier": 29, "by_ωB97M-V_it_runs": "from the separate reactants to saddle 1", "its_parts_by_ωB97M-V_kJ_per_mol": {"energy_in_a_vacuum": 148.6, "the_continuum": -21.2, "zero_point_energy": -8.5, "thermal_enthalpy": -1.3, "minus_T_times_entropy": 44.1}, "the_same_rise_by_the_structures'_B3LYP-D4_kJ_per_mol": 160.3}, "rates": [{"celsius": 25, "barrier_by_ωB97M-V_kJ_per_mol": 161.7, "log10_of_the_rate_per_second_in_pure_water": {"ωB97M-V": -15.5, "PBE0-D3(BJ)": -13.2, "r²SCAN-D4": -10.8, "LC-ωPBE-D3(BJ)": -15.7, "CCSD(T)": -19.0, "ωB97M-V in C-PCM": -17.1}}, {"celsius": 80, "barrier_by_ωB97M-V_kJ_per_mol": 170.7, "log10_of_the_rate_per_second_in_pure_water": {"ωB97M-V": -12.4, "PBE0-D3(BJ)": -10.4, "r²SCAN-D4": -8.4, "LC-ωPBE-D3(BJ)": -12.5, "CCSD(T)": -15.3, "ωB97M-V in C-PCM": -13.7}}, {"celsius": 160, "barrier_by_ωB97M-V_kJ_per_mol": 183.9, "log10_of_the_rate_per_second_in_pure_water": {"ωB97M-V": -9.2, "PBE0-D3(BJ)": -7.6, "r²SCAN-D4": -5.9, "LC-ωPBE-D3(BJ)": -9.3, "CCSD(T)": -11.6, "ωB97M-V in C-PCM": -10.3}}], "net_reaction": {"about": "That bond's reaction with the neutral reagent, between separate molecules in the continuum with no explicit water, each at 1 mol/L but for water, which is pure. Against eight measured equilibria, ωB97M-V's net reactions are 28 kJ/mol (109%) too favourable for the four in which HF replaces a borate's OH, and 6 (47%) off on average for the rest.", "smiles": "O + [OH][GeH2][SiH3] >> [H][H] + [OH][GeH]([OH])[SiH3]", "free_energy_at_25_C_kJ_per_mol": {"ωB97M-V": -17.8, "PBE0-D3(BJ)": -11.5, "r²SCAN-D4": -22.9, "LC-ωPBE-D3(BJ)": -13.7, "CCSD(T)": -15.1, "ωB97M-V in C-PCM": -22.2}, "energy_without_thermal_terms_by_ωB97M-V_kJ_per_mol": -5.4}, "other_saddles_or_held_points": {"about": "These are the structures' own B3LYP-D4 energies, with no thermal terms, above the reactants' complex. None is on the paths above.", "list": [{"between": ["an adduct", "a side reaction's product"], "is_a_saddle": true, "energy_kJ_per_mol": 85.7, "changing_bonds_ang": ["O–Ge 2.25", "O–H 1.06", "O–H 1.46", "O–H 1.12", "O–H 1.33"]}, {"between": ["the reactants' complex", "an adduct"], "is_a_saddle": true, "energy_kJ_per_mol": 85.7, "changing_bonds_ang": ["O–H 1.06", "Ge–O 2.25", "O–H 1.46", "O–H 1.12", "O–H 1.34"]}, {"between": ["the reactants' complex", "a side reaction's product"], "is_a_saddle": true, "energy_kJ_per_mol": 95.4, "changing_bonds_ang": ["O–Ge 2.06", "O–H 1.53", "Ge–O 2.06", "O–H 1.04", "O–H 1.39", "O–H 1.51", "O–H 1.03", "O–H 1.43", "O–H 1.07", "O–H 1.08"]}, {"between": ["the products' complex", "an adduct"], "is_a_saddle": true, "energy_kJ_per_mol": 154.8, "changing_bonds_ang": ["Ge–H 1.84", "H–H 1.15", "O–H 1.11"]}, {"between": ["the products' complex", "an intermediate with the bond broken and a new group on the centre"], "is_a_saddle": true, "energy_kJ_per_mol": 161.6, "changing_bonds_ang": ["H–H 1.23", "O–H 1.14", "O–H 1.29", "O–H 1.09"]}, {"between": ["the products' complex", "an intermediate with the bond broken and nothing in its place"], "is_a_saddle": false, "energy_kJ_per_mol": 172.1, "changing_bonds_ang": ["Ge–O 3.46"]}, {"between": ["the reactants' complex", "an intermediate with the bond broken and a new group on the centre"], "is_a_saddle": false, "energy_kJ_per_mol": 174.6, "changing_bonds_ang": ["Ge–H 3.11"]}, {"between": ["the reactants' complex", "an intermediate with the bond broken and nothing in its place"], "is_a_saddle": true, "energy_kJ_per_mol": 177.9, "changing_bonds_ang": ["Ge–H 1.94", "H–H 0.83", "O–H 1.68"]}]}, "starts_in_the_search": 9029, "series": ["Ge(SiH₃)–H, with H or OH on the centre, in which what changes is the number of OH groups on the centre", "GeH(SiH₃)(OH)–H with each etchant"], "structures_ang": {"the separate cluster": ["O 0.934 -1.454 -1.025", "Ge 0.444 0.295 -0.756", "Si -0.856 0.219 1.249", "H 1.469 -1.551 -1.828", "H -0.347 0.748 -2.002", "H 1.740 1.126 -0.638", "H -2.026 -0.675 1.054", "H -1.332 1.587 1.578", "H -0.026 -0.295 2.367"], "the reactants' complex": ["O -1.718 -0.945 0.293", "Ge -0.877 -1.424 1.851", "Si 1.292 -0.405 1.913", "H -1.790 -0.974 3.013", "O -0.352 -1.753 -1.886", "O -1.780 1.776 0.056", "O 0.632 2.393 -1.052", "O 1.654 0.080 -2.069", "H -1.769 0.043 0.212", "H -0.843 -2.959 1.763", "H 1.960 -0.740 3.197", "H 1.159 1.069 1.804", "H 2.122 -0.906 0.789", "H -0.952 -1.723 -2.646", "H -0.900 -1.465 -1.106", "H -0.905 2.031 -0.335", "H -1.791 2.184 0.935", "H 2.351 -0.250 -1.481", "H 0.555 3.006 -1.798", "H 0.934 -0.602 -2.015", "H 1.018 1.563 -1.437"], "saddle 1": ["O -0.707 2.053 1.335", "Ge 0.718 0.768 0.909", "Si -0.515 -1.109 1.737", "H 1.998 -0.376 0.345", "O 0.569 1.202 -0.899", "O 1.974 -1.964 -1.241", "O 0.137 -0.830 -2.536", "O -2.927 1.365 -0.007", "H -0.424 2.968 1.185", "H 1.814 1.539 1.677", "H -1.688 -0.744 2.572", "H -0.982 -1.906 0.572", "H 0.407 -1.958 2.539", "H -2.127 1.662 0.511", "H -0.105 1.895 -0.985", "H 2.030 -1.183 -0.435", "H 1.213 -1.594 -1.858", "H -0.731 -1.224 -2.359", "H 2.808 -1.924 -1.742", "H 0.193 -0.015 -1.952", "H -3.654 1.375 0.632"], "the products' complex": ["O -0.772 -0.192 -2.182", "Ge 0.732 0.745 -1.844", "Si 2.382 -0.546 -0.683", "H -3.291 0.902 0.387", "O -0.779 -1.146 2.152", "O -1.064 -2.191 -0.345", "O -0.125 1.490 1.953", "O 0.285 2.075 -0.663", "H -0.905 -0.913 -1.516", "H 1.062 1.429 -3.180", "H 1.916 -0.798 0.700", "H 2.575 -1.830 -1.401", "H 3.657 0.214 -0.658", "H -0.948 -1.826 0.570", "H -1.620 -1.175 2.632", "H -2.636 0.651 0.091", "H -0.366 -2.854 -0.445", "H -0.548 -0.183 2.093", "H 0.023 1.725 1.002", "H 0.718 1.677 2.392", "H -0.296 2.747 -1.055"]}, "run_times": ["search by a learned potential (OrbMol-v2) plus a model of solvation, 2 runs (12 to 21 atoms): 287 to 997 s each on 16 vCPUs (AMD EPYC).", "convergence of saddles, with the descents to their ends, by B3LYP-D4 in C-PCM water, in PySCF, 12 runs (21 atoms): 52 to 799 s each on 8 vCPUs (AMD EPYC, Intel Xeon).", "relaxation of the lowest candidates by B3LYP-D4 in C-PCM water, in PySCF, 2 runs (21 atoms): 200 to 267 s each on 8 vCPUs (AMD EPYC).", "vibrations by B3LYP-D4 in C-PCM water, in PySCF, 3 runs (21 atoms): 319 to 427 s each on 16 vCPUs (AMD EPYC, Intel Xeon).", "def2-TZVPD single points in PySCF, in four functionals in SMD water, and in ωB97M-V also in C-PCM and a vacuum, 12 runs (2 to 21 atoms): 5 to 381 s each on 4 vCPUs (AMD EPYC).", "search by a learned potential (OrbMol-v2) plus a model of solvation, 4 runs (2 to 10 atoms): 10 to 291 s each on 4 vCPUs (AMD EPYC).", "relaxation of the lowest candidates by B3LYP-D4 in C-PCM water, in PySCF, 5 runs (2 to 12 atoms): 12 to 133 s each on 4 vCPUs (AMD EPYC).", "vibrations by B3LYP-D4 in C-PCM water, in PySCF, 5 runs (2 to 12 atoms): 4 to 235 s each on 4 vCPUs (AMD EPYC, Intel Xeon)."]}